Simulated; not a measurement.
{"formula": "Ba2PH", "space_group": "P2_1/c", "property": "electric field gradients and quadrupole couplings", "method": {"name": "r²SCAN+rVV10", "program": "dft", "known_error": "In our tests on 74 crystals, 83 quadrupole couplings of various elements lay typically 10% from the measured ones, and within 25% four times in five, though small ones can be far off."}, "notes": ["The gradients are for atoms at rest. Vzz is the tensor's principal value of largest size. A coupling is the size of eQVzz/h, for the isotope's tabulated quadrupole moment Q (Stone, IAEA, INDC(NDS)-0833, 2021). A site's number counts its element's sites in the structure's order.", "Our tests had no ²H.", "The remaining notes are on the crystal's structure and ground state.", "The gap in r²SCAN+rVV10 is typically 20 to 30% too narrow, by our tests."], "values": {"sites": {"Ba1": {"Vzz_1e21_V_per_m2": -9.56, "asymmetry": 0.64, "Vzz_axis": "at 45° to the line to its nearest atom, an H", "isotope": "137Ba", "quadrupole_coupling_size_MHz": 54.6, "highest_NQR_line_MHz": 29.1}, "Ba2": {"Vzz_1e21_V_per_m2": 8.79, "asymmetry": 0.67, "Vzz_axis": "at 87° to the line to its nearest atom, an H", "isotope": "137Ba", "quadrupole_coupling_size_MHz": 50.1, "highest_NQR_line_MHz": 26.9}, "P": {"Vzz_1e21_V_per_m2": 1.21, "asymmetry": 0.35}, "H": {"Vzz_1e21_V_per_m2": -0.079, "asymmetry": 0.7, "isotope": "2H", "quadrupole_coupling_size_MHz": 0.0055, "highest_NQR_line_MHz": 0.005}}}, "structure": {"cell": {"a": 7.656, "b": 8.421, "c": 7.456, "beta": 103.88}, "sites": [["Ba", "4e", 0.0743, 0.1223, 0.2667], ["Ba", "4e", 0.4182, 0.7379, 0.4804], ["P", "4e", 0.2986, 0.0591, 0.6903], ["H", "4e", 0.1411, 0.6578, 0.6334]], "relaxed_in": "r²SCAN+rVV10", "starting_structure": "a guess, made by putting other elements into another crystal's structure, and relaxing or resizing it with learned potentials"}, "ground_state": {"method": "r²SCAN+rVV10", "program": "dft", "energy_above_hull_meV_per_atom": 9, "magnetic_order": "none"}, "run_times": {"this_property": ["r²SCAN+rVV10 single point with electric field gradients (16 atoms, 90 k-points): 8 s on 16 vCPUs (AMD EPYC)."]}}